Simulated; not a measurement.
{"formula": "PbS", "space_group": "Fm-3m", "property": "the electronic and static permittivities, Born charges and optical vibrations at Γ", "method": {"name": "the dielectric response, starting from the crystal as relaxed in r²SCAN+D3", "program": "our DFT code", "run_in": "r²SCAN+D3", "as_run": ["Our DFT code calculated the response to a field and the vibrations at Γ by perturbation theory in r²SCAN+D3, for the relaxed crystal."], "by_quantity": ["birefringence: r²SCAN+D3, of the electrons alone, at long wavelengths; in size", "refractive index: r²SCAN+D3, of the electrons alone, at long wavelengths"], "in_general": "Perturbation theory gives the electronic permittivity and, except in most magnets, the Born charges. Where it can't take the ground state's functional, another stands in. Harmonic vibrations give the ions' part. Against measurements, r²SCAN's electronic permittivity was typically 5% off (HSE06's 2%), at worst 31% high or 66% low, and the top frequency 3%. Across 120 crystals, r²SCAN's static permittivity was typically 4% off below 20, and 21% above. Our DFT code gives the electrons' response and force constants. A repeat uses VASP. Our own scripts take slopes where runs give only forces or Berry phases, impose symmetry and sum rules, find the modes, and apply Gonze and Lee's formulas."}, "notes": ["Our DFT code calculated the response to a field and the vibrations at Γ by perturbation theory in r²SCAN+D3, for the relaxed crystal."], "caution": "Some of these results are doubtful; see the notes after them.", "values": {"electronic_permittivity": 14.37, "static_permittivity": 212.2, "refractive_index": 3.791, "birefringence": 0, "lowest_optical_vibration_at_Γ_in_cm⁻¹": 58, "highest_vibration_at_Γ_without_the_longitudinal_shift_in_cm⁻¹": 58, "highest_vibration_at_Γ_with_the_longitudinal_shift_in_cm⁻¹": 224}, "structure": {"cell": {"a": 5.94}, "sites": [["Pb", "4a", 0, 0, 0], ["S", "4b", 0.5, 0.5, 0.5]], "relaxed_in": "r²SCAN+D3", "starting_structure": "a measured one from the Crystallography Open Database"}, "notes_on_the_results": {"notes": ["Electronic permittivity ε∞, with the ions held: 14.37. Well below the gap and above the vibrations, the mean gives a refractive index of 3.791. In r²SCAN+D3, whose gaps are usually too narrow, the least direct gap is only 0.63 eV, and spin–orbit coupling is left out, so the index and the figures that follow from it may be far off.", "Born charges in e, as means over directions: Pb +4.47, S −4.47.", "Static permittivity, with the ions free and the cell held: 212. The ions' part comes from the vibration at 58 cm⁻¹, whose kinetic energy is 87% S and 13% Pb.", "Optical vibrations at Γ, without the longitudinal shift, in cm⁻¹: 58* (×3). Those marked * are infrared-active. With the field that a long polar wave brings, the highest frequency in any direction is 224 cm⁻¹."], "on_the_method": {"caveats": ["In r²SCAN+D3, whose gaps are usually too narrow, the least direct gap is only 0.63 eV, and spin–orbit coupling is left out, so the index and the figures that follow from it may be far off."]}}, "run_times": {"this_calculation": ["Our DFT code, r²SCAN+D3 DFPT Γ-point phonons, permittivity and Born charges with their ground state (2 atoms, 9×9×9 k-mesh, 12×12×12 non-uniform k-mesh for the field's response in a reduced basis): 33 s on 4 vCPUs (Intel Xeon).", "Our DFT code, r²SCAN+D3 DFPT Γ-point phonons with their ground state (2 atoms, 14×14×14 k-mesh): 10 s on 16 vCPUs (Intel Xeon).", "Together these used 4.9 vCPU-minutes."]}}